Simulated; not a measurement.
{"material": "amorphous Ta₅₅Ti₃₈Al₇ oxide", "family": "amorphous high-κ oxides", "design": {"base": "Ta", "second": "Al", "second_percent": 7, "third": "Ti", "third_percent": 38, "fourth": null, "fourth_percent": 0, "nitrogen": 0}, "nominal_atomic_percent": {"Al": 2.16, "O": 69.14, "Ta": 16.98, "Ti": 11.73}, "method": "One cell of this glass, which learned potentials quenched from the melt and DFT then relaxed. One cell's values scatter about the glass's. Springs kept the hot anions from pairing. So fast a quench leaves more disorder than a real glass has, and the composition may really crystallise or unmix. VASP then calculated the cells in r²SCAN+rVV10 at one k-point, without spin. A cell counts as relaxed if no force is over 0.15 eV/Å. A learned potential proposes how the ions follow a strain or a field, and directions in which it slides are pinned. That can leave one cell's modulus a fifth too high. The moduli are Voigt's averages, an upper bound. Neighbours are counted within 1.32 times the cation's usual distance to its three nearest anions, and their means are over the cations. The mean bond length averages each kind of bond's median. The formation energy is from the elements' crystals and molecules, whose runs had their own cutoff and k-meshes, with no correction. The electrons' responses are plain r²SCAN's. The spectrum is of independent electrons on a finer mesh, with the empty bands raised by HSE06's shift. Tauc's line is fitted where α is 30,000 to 200,000 per cm, and no gap is given where it ends well below the cells' lowest transitions. The index is at 633 nm, from ε∞ in a finite field, with that spectrum's dispersion.", "check_against_measurements": {"summary": "Against measurements on dense films and bulk glasses of oxides and oxynitrides, this method's mean error, and its root-mean-square error in a change, were: density 1% low and 5% (45 cases); Young's modulus 18% low and 21% (29 cases); index 1% high and 3% (34 cases); dielectric constant κ 3% low and 37% (76 cases); Tauc gap 13% low and 23% (31 cases, and 1 with no value). Over amorphous materials of all sorts, they were 1% high and 2% for 50 bond lengths, and 1% high and 13% for 53 coordination numbers. No formation energy or thermal conductivity was compared.", "properties": {"density": {"bar": "met", "least_change_taken_as_resolved": "12%"}, "Young's modulus": {"bar": "missed, with an error in a change of 21% (23% among films), against a bar of 11% and 64% for predicting no change", "least_change_taken_as_resolved": "26%"}, "refractive index": {"bar": "missed, with an error in a change of 4.1% among films, against a bar of 3.5% and 19% for predicting no change", "least_change_taken_as_resolved": "7%"}, "dielectric constant κ": {"bar": "missed, with an error in a change of 37% (45% among films), against a bar of 15% and 90% for predicting no change", "least_change_taken_as_resolved": "57%"}, "Tauc gap": {"bar": "missed, with an error in a change of 23%, against a bar of 9% and 39% for predicting no change", "least_change_taken_as_resolved": "26%"}, "mean bond length": {"bar": "missed, with an error in a change of 2.7% among films, against a bar of 2% and 22% for predicting no change", "least_change_taken_as_resolved": "4%"}, "mean coordination number": {"bar": "missed, with an error in a change of 13% (15% among films), against a bar of 10% and 69% for predicting no change", "least_change_taken_as_resolved": "17%"}}}, "atoms_in_the_cell": {"Al": 2, "O": 72, "Ta": 18, "Ti": 12}, "density_g_per_cm3": 5.964, "youngs_modulus_gpa": 81.587, "mean_coordination": 5.25, "mean_bond_length_angstrom": 1.922, "formation_energy_ev_per_atom": -3.102, "bulk_modulus_gpa": 64.472, "shear_modulus_gpa": 31.645, "failures": [], "structure_from_the_learned_potential": {"cubic_cell_side_angstrom": 11.172, "positions_angstrom": {"Al": [[2.471, 2.647, 9.526], [7.004, 7.231, 3.757]], "O": [[1.501, 0.375, 5.649], [10.243, 7.444, 3.944], [3.64, 9.64, 3.107], [10.564, 10.707, 1.372], [6.452, 10.732, 7.667], [7.87, 2.064, 10.324], [2.404, 5.591, 0.079], [8.122, 4.727, 0.51], [7.979, 7.415, 10.241], [4.929, 5.663, 6.983], [8.419, 2.582, 2.866], [6.275, 2.197, 1.284], [1.061, 8.891, 3.126], [8.82, 3.355, 5.82], [7.538, 8.309, 7.691], [1.008, 0.641, 2.731], [0.943, 10.189, 8.486], [2.254, 7.859, 9.51], [7.79, 5.747, 3.287], [4.717, 0.814, 6.138], [1.851, 10.449, 11.164], [5.727, 6.664, 4.89], [8.777, 10.447, 8.032], [10.357, 1.351, 4.369], [1.345, 5.711, 8.282], [5.994, 3.248, 7.348], [6.392, 8.186, 2.462], [9.671, 9.569, 5.757], [2.058, 1.77, 8.109], [10.177, 4.513, 3.888], [10.796, 5.845, 6.053], [5.388, 4.75, 0.884], [7.718, 7.953, 5.286], [6.019, 1.422, 4.141], [5.735, 10.791, 2.536], [4.589, 9.795, 0.296], [7.652, 5.57, 6.897], [10.307, 6.089, 9.888], [10.094, 7.586, 7.678], [1.276, 3.233, 4.471], [0.79, 8.31, 0.804], [2.443, 3.824, 1.754], [5.02, 8.31, 7.237], [9.777, 4.151, 8.195], [1.219, 6.003, 3.148], [1.068, 3.382, 10.344], [9.439, 7.481, 1.506], [5.728, 0.592, 9.827], [4.214, 5.041, 3.401], [8.084, 0.405, 5.554], [3.232, 1.521, 10.622], [6.063, 9.926, 5.296], [10.328, 8.889, 10.017], [3.681, 10.49, 8.624], [4.676, 6.104, 9.475], [1.113, 8.402, 5.793], [7.925, 10.23, 10.316], [3.974, 3.53, 5.523], [3.499, 9.93, 5.553], [10.938, 5.545, 1.102], [3.346, 7.299, 4.56], [10.644, 1.303, 7.221], [7.111, 4.53, 9.248], [2.18, 5.416, 5.683], [3.393, 1.161, 3.806], [10.801, 2.62, 1.498], [5.23, 3.199, 10.034], [8.159, 1.863, 7.768], [6.571, 3.78, 4.77], [3.254, 4.13, 8.854], [3.988, 7.22, 1.563], [8.466, 0.181, 2.398]], "Ta": [[3.966, 5.474, 5.258], [0.043, 7.264, 2.287], [10.094, 1.14, 2.522], [1.007, 9.164, 10.035], [9.043, 6.313, 0.092], [10.708, 5.793, 8.037], [7.81, 9.84, 6.29], [7.972, 3.8, 7.698], [6.748, 3.431, 11.122], [4.69, 10.169, 7.098], [3.848, 5.343, 1.623], [10.54, 7.918, 5.757], [6.431, 7.026, 6.655], [0.819, 3.956, 0.887], [4.728, 11.036, 4.216], [2.828, 6.026, 9.518], [7.485, 0.514, 9.183], [8.314, 4.108, 3.983]], "Ti": [[5.136, 4.39, 8.664], [1.675, 1.488, 4.264], [6.894, 1.085, 2.558], [2.486, 8.746, 4.482], [9.359, 1.568, 6.029], [4.086, 11.161, 10.337], [1.033, 10.189, 1.689], [4.865, 8.883, 1.837], [0.669, 4.935, 4.591], [5.437, 2.59, 5.645], [8.667, 8.932, 9.259], [1.073, 0.526, 7.409]]}}, "structure_relaxed_by_dft": {"cubic_cell_side_angstrom": 11.193, "positions_angstrom": {"Al": [[2.437, 2.669, 9.655], [6.952, 7.239, 3.777]], "O": [[1.556, 0.481, 5.707], [10.483, 7.306, 3.991], [3.654, 9.688, 3.09], [10.637, 10.829, 1.325], [6.479, 10.711, 7.666], [7.902, 2.034, 10.348], [2.385, 5.659, 0.131], [8.116, 4.726, 0.522], [7.968, 7.461, 10.319], [4.881, 5.687, 6.999], [8.46, 2.607, 2.837], [6.304, 2.176, 1.293], [1.087, 8.894, 3.101], [8.753, 3.332, 5.804], [7.563, 8.286, 7.708], [1.017, 0.601, 2.815], [0.916, 10.248, 8.505], [2.24, 7.881, 9.504], [7.78, 5.78, 3.302], [4.746, 0.835, 6.154], [1.871, 10.484, 11.182], [5.683, 6.671, 4.912], [8.8, 10.431, 8.034], [10.385, 1.368, 4.413], [1.343, 5.652, 8.358], [5.963, 3.284, 7.333], [6.378, 8.207, 2.481], [9.675, 9.489, 5.725], [1.961, 1.839, 8.224], [10.143, 4.53, 3.949], [10.835, 5.843, 6.089], [5.417, 4.738, 0.855], [7.653, 7.961, 5.3], [6.066, 1.416, 4.151], [5.764, 10.813, 2.525], [4.602, 9.798, 0.273], [7.626, 5.562, 6.893], [10.171, 6.056, 9.85], [10.17, 7.589, 7.704], [1.273, 3.282, 4.383], [0.798, 8.36, 0.779], [2.606, 3.775, 1.701], [5.027, 8.352, 7.238], [9.782, 4.104, 8.147], [1.226, 5.783, 2.879], [1.069, 3.409, 10.517], [9.469, 7.53, 1.562], [5.752, 0.577, 9.812], [4.272, 5.07, 3.407], [8.132, 0.357, 5.557], [3.265, 1.521, 10.673], [6.079, 9.971, 5.291], [10.357, 8.881, 10.036], [3.672, 10.545, 8.636], [4.678, 6.109, 9.499], [1.181, 8.498, 5.846], [7.966, 10.243, 10.332], [3.931, 3.551, 5.521], [3.53, 9.971, 5.539], [10.884, 5.629, 0.998], [3.303, 7.314, 4.521], [10.618, 1.292, 7.256], [7.118, 4.526, 9.26], [2.133, 5.468, 5.615], [3.438, 1.187, 3.813], [10.919, 2.722, 1.655], [5.272, 3.161, 10.025], [8.124, 1.851, 7.763], [6.527, 3.803, 4.746], [3.256, 4.129, 8.979], [3.976, 7.244, 1.563], [8.54, 0.184, 2.49]], "Ta": [[3.954, 5.491, 5.25], [0.058, 7.267, 2.228], [10.158, 1.184, 2.555], [1.013, 9.202, 10.043], [9.032, 6.325, 0.132], [10.725, 5.752, 8.056], [7.828, 9.813, 6.292], [7.958, 3.798, 7.695], [6.772, 3.407, 11.142], [4.695, 10.221, 7.111], [3.886, 5.335, 1.626], [10.657, 7.903, 5.805], [6.403, 7.035, 6.685], [0.892, 4.078, 1.019], [4.769, 11.056, 4.213], [2.82, 6.049, 9.57], [7.519, 0.496, 9.184], [8.291, 4.114, 3.974]], "Ti": [[5.125, 4.391, 8.701], [1.738, 1.529, 4.28], [6.939, 1.056, 2.563], [2.496, 8.798, 4.464], [9.362, 1.56, 6.029], [4.114, 11.188, 10.354], [1.057, 10.237, 1.682], [4.851, 8.879, 1.82], [0.657, 4.967, 4.522], [5.418, 2.611, 5.632], [8.692, 8.921, 9.287], [1.051, 0.58, 7.455]]}}, "run_times": ["melt and quench on the learned potential PET-MAD-S 1.6 (with VASP's single points, to correct its pressure), 6 runs (97 to 104 atoms): 6,047 to 9,669 s each on 4 vCPUs (AMD EPYC).", "r²SCAN+rVV10 relaxation in VASP, 6 runs (97 to 104 atoms): 645 to 2,623 s each on 16 vCPUs (AMD EPYC, Intel Xeon).", "r²SCAN response to a field in VASP, 4 runs (97 to 104 atoms): 1,013 to 2,312 s each on 16 vCPUs (AMD EPYC, Intel Xeon).", "r²SCAN+rVV10 force constants in VASP, 4 runs (97 to 104 atoms): 468 to 2,257 s each on 16 vCPUs (AMD EPYC, Intel Xeon).", "r²SCAN+rVV10 elastic constants in VASP, 6 runs (97 to 104 atoms): 809 to 1,967 s each on 16 vCPUs (AMD EPYC, Intel Xeon).", "HSE06 levels in VASP, 4 runs (97 to 104 atoms): 293 to 406 s each on 16 vCPUs (AMD EPYC).", "r²SCAN optical spectrum in VASP, 4 runs (97 to 104 atoms): 531 to 1,377 s each on 16 vCPUs (AMD EPYC, Intel Xeon)."]}